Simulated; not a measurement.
{"formula": "Cs2TlVI6", "space_group": "C2/m", "property": "refractive index and optical absorption", "method": {"name": "r²SCAN+U+rVV10 by independent particles, moved to HSE06's gap, without excitons, local fields, phonons or spin–orbit coupling", "program": "dft", "known_error": "We have no test on magnets, and in our tests on 54 other crystals with direct gaps over 1.2 eV, it missed the refractive index measured below the gap by 3% on average."}, "notes": ["In a magnet one shift for all transitions is crude, and those within an ion's own shell, which colour many such crystals, are missing. If p, d or f levels of Tl and I form a band edge, spin–orbit coupling mixes them, which can brighten a weak or forbidden transition, though not one that parity forbids.", "Spin–orbit coupling, which is left out, narrows the band gap by an estimated 0.13 eV, and may move the onsets by as much.", "HSE06 can hold up moments and open a false gap in a compound that is really a metal, as many with one d electron or a mixed valence are.", "The onsets share the error of HSE06's gap. In our tests on 44 magnetic insulators of 3d metals, HSE06 missed the measured gap, mostly an edge of absorption, by 0.7 eV on average, and was usually too wide.", "The remaining notes are on the crystal's structure and ground state.", "In our tests on five chlorides and bromides, the gap in r²SCAN with a U was up to 1.5 eV too narrow.", "With spin–orbit coupling a gap in r²SCAN+U+rVV10 is usually too narrow, so it needn't be nearer the real one than the gap without.", "r²SCAN+U+rVV10 can choose the wrong magnetic order, or give one to a crystal that really has none.", "With a U, an order of the d orbitals can distort a crystal far more than it really does."], "caution": "The crystal's structure or ground state is in some doubt; see the notes after the results.", "values": {"refractive_index_at_long_wavelengths": 2.15, "electronic_permittivity": 4.63, "refractive_index_at_589_nm": 2.31, "refractive_index_at_589_nm_by_polarisation": {"nearly perpendicular to the bc plane": 2.21, "at 5° from c": 2.36, "along b": 2.36}, "birefringence_at_long_wavelengths": 0.038, "birefringence_at_589_nm": 0.154, "abbe_number": null, "onset_of_direct_absorption_at_1_per_μm_eV": 1.86, "onset_above_band_gap_eV": 0.01, "onset_of_direct_absorption_at_10_per_μm_eV": 2.87, "direct_absorption_at_589_nm_per_μm": 0.84, "efficiency_of_an_ideal_solar_cell_0.5_μm_thick_by_direct_absorption_percent": 23.4}, "structure": {"cell": {"a": 14.587, "b": 8.345, "c": 8.747, "beta": 125.03}, "sites": [["Cs", "4i", 0.2492, 0, 0.7496], ["Tl", "2a", 0, 0, 0], ["V", "2d", 0, 0.5, 0.5], ["I", "4i", 0.2727, 0, 0.2133], ["I", "8j", 0.0334, 0.2642, 0.311]], "relaxed_in": "r²SCAN+U+rVV10 (U = 1 eV on V)", "starting_structure": "a calculated one from the Alexandria database"}, "ground_state": {"method": "r²SCAN+U+rVV10", "program": "dft", "energy_above_hull_meV_per_atom": 38, "magnetic_order": "antiferromagnetic"}, "notes_on_the_results": {"notes": ["Every transition is moved up by 0.78 eV, which makes the least direct gap 1.86 eV, as in HSE06. That is also its band gap.", "The transition across r²SCAN+U+rVV10's least direct gap is forbidden or nearly so: its Kane energy 2|p|²/m is under 0.01 eV. The first transition at that point whose mean Kane energy is 1 eV or more lies 1.01 eV higher.", "The polarisations' onsets lie close together: their spread, from where one reaches 1 per μm to where all do, is 0.06 eV.", "Up to 9 eV, the mean ε₂, smoothed by 0.1 eV, has 6 peaks, of which the lowest in energy and the most prominent are 0.67 at 2.0 eV, 4.3 at 3.0 eV, 3.5 at 5.1 eV and 5.8 at 7.4 eV.", "Light of 589 nm lies above the direct gap, so the index there is the real part of a complex one, which we haven't tested and which can change fast with the wavelength. The mean index doesn't rise from 656 nm to 486, where it is 2.48 and 2.42, so it has no Abbe number.", "Sunlight (AM1.5G) offers 18.1 mA/cm² above the band gap of 1.86 eV, of which a film 500 nm thick on a mirror, with no reflection at its front, absorbs 16.3. With only the radiative loss of a perfect absorber with that gap, a film's efficiency would be 23.4%.", "The remaining notes are on the crystal's structure and ground state.", "The crystal's relaxation began in space group Fm-3m with 10 atoms in the primitive cell, and didn't keep that symmetry.", "The ground state's band edges weren't searched for again with spin–orbit coupling, so its gap with that may be too wide."]}, "run_times": {"this_property": ["HSE06 single point with band energies (20 atoms, 15 k-points, bands at 7 k-points, spin-polarised): 3.0 min on 32 vCPUs (Intel Xeon).", "r²SCAN+U+rVV10 single point with independent-particle optics (20 atoms, 60 k-points, 30-point k-mesh for the optics, 299 bands, k·p interpolation between the k-points, spin-polarised): 4.2 min on 16 vCPUs (Intel Xeon).", "r²SCAN+U+rVV10 single point with independent-particle optics (20 atoms, 60 k-points, 1 k-point for the optics, 47 empty bands, spin-polarised): 5.5 min on 16 vCPUs (Intel Xeon).", "Together these used 4.2 vCPU-hours."]}}